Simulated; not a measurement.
{"property": "XPS core-level shifts at a defect", "host": "monoclinic HfO₂", "formula": "HfO2", "space_group": "P2_1/c", "defect": "Ca on a site of Hf next to an interstitial F", "symbol": "Ca_Hf–F_i(-3)", "charge": -3, "series": ["Core-level shifts of Ca in monoclinic HfO₂", "Core-level shifts of F in monoclinic HfO₂", "Core-level shifts of the host's atoms around a guest on a site of Hf next to an interstitial F in monoclinic HfO₂"], "method": "Every value is calculated by DFT, and not measured, in the plane-wave PAW program VASP 6.6.1. The cell has 144 sites, on a lattice from r²SCAN in our DFT code, with one mean-value k-point, a cutoff of 410 eV and the PAW files Ca_sv, F, Hf_sv_GW and O. The start is the lowest state of this charge in an earlier search of many sites, shapes and spins, in r²SCAN and HSE06. Its relaxation is in the meta-GGA r²SCAN, as a closed shell. That state's bonds, charges and core levels are used to choose at most three atoms, within 5.5 Å of the defect. On that structure, r²SCAN, the screened hybrid HSE06 and the GGA PBEsol give each one's binding energy as the difference of two total energies (ΔSCF), without and with a whole core hole. Its electron leaves the cell, the valence electrons relax, and the atoms and the other core electrons are held. The hole has no spin, and there is no spin–orbit coupling. Such an energy holds a constant of the PAW file, so only its shift is given, from a reference in the same supercell. Our own code aligns each cell with the perfect one by its far atoms' core levels, and takes out the potential of a charged defect's images, as Kumagai and Oba's point charges (Phys. Rev. B 89, 195205) in the crystal's calculated static permittivity. Bader charges are from critic2, with the smooth valence density summed in the whole density's basins, so they can differ from all-electron ones. The warm-ups start from neutral atoms' density, which in a charged cell draws a harmless warning from VASP's mixer (BRMIX).", "definitions": "A positive shift is to a higher binding energy. It's that between two peaks of one sample, with one Fermi level, in the limit of few defects. A defect that moves the Fermi level also moves all the peaks together, which isn't counted. A charged defect's own potential is counted, with no screening by free carriers or by a nearby defect of the other sign. The initial-state part is from the Kohn–Sham core level in the ground state, and the screening part is the rest, which is negative where the electrons screen the hole better than at the reference. The final state is the one that an SCF with a closed shell reached, and there are no satellites, widths or intensities. Few atoms lie beside a dilute defect, so a shift doesn't show that its peak could be seen. A small v is a vacancy.", "lab_check": "This method missed its lab check, whose mark was a mean miss of 25%. On 36 shifts of a host's atom with one or two known bonds changed, r²SCAN's mean miss was 0.63 eV, or 56% of the measured shifts' mean size (59% in HSE06 and 52% in PBEsol). Of the 34 that were measured at 0.3 eV or more, it gave 33 the right sign and 1 almost no shift, but it gave the smaller shift of Si–H in silicon the wrong sign. All are lines of O, C, Si, Ge or As, so no metal's line was checked, and none was measured at a lone defect in a bulk crystal. They are of the same bond at a surface, at an interface or in a film, where its strain, screening and charge differ. Our shift was too large in 13 of the 14 where our defect was charged (mostly O–H), and too small in 15 of the 22 where it was neutral. On 6 shifts between two forms of a guest, mostly in heavily doped or implanted samples, r²SCAN's mean miss was 2.55 eV (89%), with every sign right. Most of that miss is from two shifts in SiO₂ between forms of opposite charge, which it made about 2.5 times too large.", "known_error": "In our tests in r²SCAN, a cell about twice as large moved 35 shifts at 16 charged defects by a mean 0.02 eV (1.5% of their mean size) and at most 0.08, and 12 shifts at 6 neutral ones by a mean 0.04 eV (6%) and at most 0.15, at a deep defect in silicon. A cutoff of 600 eV with harder PAW files for the light elements moved 20 shifts by a mean 0.01 eV (0.7%). Like atoms' core levels in the perfect cells differ by up to 0.04 eV, and mostly by under 0.01, so a shift of under 0.1 eV means little. Searching 61 defects again, with three times the random moves, found a lower state at 7 of their 183 stable charges (4%).", "lines": [{"line": "Ca 2p", "atom": "Ca1", "which": "the defect's own Ca", "neighbours_in_r²SCAN": "7 O at 2.23 to 2.47 Å and 1 F at 2.47 Å", "Bader_charge_in_r²SCAN_e": 1.58, "against": "the line of Ca_Hf(-2) in the same crystal", "shift_eV": {"r²SCAN": 0.2, "HSE06": 0.2, "PBEsol": 0.17}, "agreement_between_methods": "The three methods agree on the sign. They span 0.03 eV, or 16% of their mean size.", "parts_in_r²SCAN_eV": {"initial_state": 0.21, "screening": -0.01}, "alignment_and_images_included_in_r²SCAN_eV": -0.12, "reference_sites_in_r²SCAN": [{"neighbours": "7 O at 2.20 to 2.40 Å", "Bader_charge_e": 1.56}]}, {"line": "F 1s", "atom": "F2", "which": "the defect's own F", "neighbours_in_r²SCAN": "2 Hf at 2.20 to 2.21 Å, 7 O at 2.35 to 2.73 Å and 1 Ca at 2.47 Å", "Bader_charge_in_r²SCAN_e": -0.8, "against": "the line of F_O(+1) in the same crystal", "shift_eV": {"r²SCAN": -2.57, "HSE06": -2.64, "PBEsol": -2.45}, "agreement_between_methods": "The three methods agree on the sign. They span 0.19 eV, or 7% of their mean size.", "parts_in_r²SCAN_eV": {"initial_state": -2.46, "screening": -0.11}, "alignment_and_images_included_in_r²SCAN_eV": -0.74, "reference_sites_in_r²SCAN": [{"neighbours": "3 Hf at 2.15 to 2.28 Å and 6 O at 2.48 to 2.77 Å", "Bader_charge_e": -0.79}]}, {"line": "O 1s", "atom": "O8", "which": "the O whose bonds the defect changes most, or one of several such, which is on or near a site of its own, 2.3 Å from the nearest part of the defect", "neighbours_in_r²SCAN": "3 Hf at 1.98 to 2.87 Å, 1 Ca at 2.32 Å, 1 F at 2.37 Å and 1 O at 2.41 Å", "Bader_charge_in_r²SCAN_e": -1.27, "against": "the line of O on the same kind of site in the perfect crystal", "shift_eV": {"r²SCAN": -1.5, "HSE06": -1.53, "PBEsol": -1.43}, "shift_from_the_mean_line_of_all_its_sites_eV": {"r²SCAN": -1.74, "HSE06": -1.79, "PBEsol": -1.66}, "agreement_between_methods": "The three methods agree on the sign. They span 0.10 eV, or 7% of their mean size.", "parts_in_r²SCAN_eV": {"initial_state": -1.46, "screening": -0.04}, "alignment_and_images_included_in_r²SCAN_eV": -0.54, "reference_sites_in_r²SCAN": [{"share": 0.5, "neighbours": "4 Hf at 2.14 to 2.25 Å", "Bader_charge_e": -1.35, "shift_from_the_mean_eV": 0.24}, {"is_this_atom's": true, "share": 0.5, "neighbours": "3 Hf at 2.04 to 2.14 Å", "Bader_charge_e": -1.29, "shift_from_the_mean_eV": -0.24}]}], "structure_in_r²SCAN": {"shape": "One Ca lies on a 7-fold site of Hf, with 7 O at 2.23 to 2.47 Å and 1 F at 2.47 Å. One F lies between the sites, with 2 Hf at 2.20 to 2.21 Å, 7 O at 2.35 to 2.73 Å and 1 Ca at 2.47 Å. Those two atoms are 2.47 Å apart. Of the host's other atoms, these have drawn together: Hf–O from 3.73 to 2.87 Å.", "largest_force_eV_per_Å": 0.03, "triplet_above_the_closed_shell_at_this_structure_and_k_point_eV": 4.65, "nearest_and_most_shifted_atoms": {"columns": "atom, x, y and z (Å from the defect's middle), Bader charge (e), and initial-state shift (eV; Ca 2p, F 1s, Hf 4f and O 1s) from its own site in the perfect crystal, or for one of the defect's own atoms from its reference", "rows": ["Ca1 -1.134 -0.161 0.458 +1.58 +0.21", "F2 1.134 0.161 -0.458 -0.80 -2.46", "Hf3 2.021 0.169 -2.471 +2.66 -0.41", "Hf4 1.564 2.269 0.042 +2.64 -0.65", "O5 -0.151 -2.051 -0.215 -1.27 -1.31", "O6 -1.952 1.332 -1.043 -1.35 -0.95", "O7 -0.414 -0.979 2.465 -1.28 -1.05", "O8 0.273 1.475 1.313 -1.27 -1.46", "O9 0.988 1.902 -2.036 -1.29 -0.73", "O10 2.809 -1.381 -1.168 -1.34 -0.64", "O11 -2.480 1.369 1.743 -1.33 -0.90", "O12 -2.908 -1.441 1.555 -1.35 -1.01", "O13 3.292 1.228 -0.935 -1.35 -0.73", "O14 -2.466 -1.370 -1.236 -1.35 -0.96", "O15 0.319 -0.908 -2.812 -1.30 -0.46", "O16 2.285 -1.396 1.468 -1.36 -0.62", "O17 -0.095 1.504 3.692 -1.27 -0.74"]}, "references": {"Ca_Hf(-2)": "One Ca lies on a 7-fold site of Hf, with 7 O at 2.20 to 2.40 Å.", "F_O(+1)": "One F lies on a 3-fold site of O, with 3 Hf at 2.15 to 2.28 Å and 6 O at 2.48 to 2.77 Å. The site of O that holds F is of kind 2 of 2, which has 3 Hf at 2.04 to 2.14 Å in the perfect crystal."}, "primitive_cell_Å": ["5.1136 0.0000 -0.0068", "0.0000 5.1816 0.0000", "-0.8647 0.0000 5.2237"], "supercell_matrix": [[-1, 2, -1], [1, 2, 1], [2, -1, -1]], "nearest_image_Å": 12.4}, "run_times": ["r²SCAN relaxation in VASP, with core levels and a triplet's single point, 2 runs (144 to 145 atoms): 676 to 691 s each on 16 vCPUs (AMD EPYC, Intel Xeon).", "r²SCAN relaxation of the perfect cell in VASP, with core levels and Bader charges (144 atoms): 341 s on 16 vCPUs (AMD EPYC).", "r²SCAN relaxation in VASP, with core levels, a triplet's single point and Bader charges (144 atoms): 707 s on 16 vCPUs (AMD EPYC).", "r²SCAN single point in VASP, and its Bader charges in critic2, 4 runs (144 to 145 atoms): 243 to 326 s each on 16 vCPUs (AMD EPYC).", "r²SCAN single points without a core hole and with each, in VASP, from a semilocal warm-up, 4 runs (144 to 145 atoms): 543 to 1,015 s each on 16 vCPUs (AMD EPYC, Intel Xeon).", "HSE06 single point without a core hole, in VASP, from a semilocal warm-up, 4 runs (144 to 145 atoms): 1,096 to 1,950 s each on 16 vCPUs (AMD EPYC, Intel Xeon).", "HSE06 single point with a core hole, in VASP, from a semilocal warm-up, 7 runs (144 to 145 atoms): 1,126 to 2,304 s each on 16 vCPUs (AMD EPYC, Intel Xeon).", "PBEsol single points without a core hole and with each, in VASP, from a semilocal warm-up, 4 runs (144 to 145 atoms): 345 to 748 s each on 16 vCPUs (AMD EPYC, Intel Xeon).", "PBEsol single point without a core hole, in VASP, from a semilocal warm-up (144 atoms): 222 s on 16 vCPUs (AMD EPYC)."]}